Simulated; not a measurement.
{"material": "amorphous SiO₂/largely crystalline HfO₂ with an oxide layer of 50% Al and 50% Mg", "family": "dipole layers between amorphous silica and largely crystalline hafnia", "design": {"dopant": "Al", "codopant": "Mg", "share": 50}, "added_cations_1e14_per_cm2": {"Al": 3.63, "Mg": 3.63}, "method": "Learned potentials made this structure. NEP89 quenched the two films, and PET-MAD relaxed them, and then, with every mass set to 25 u, melted the middle of the stack at 5000 K, held it at 3200 K for 4.5 ps, cooled it to 1400 K in 9 ps and then to 100 K, and relaxed it. r²SCAN at 500 eV (PAW, Γ point, dipole correction) then relaxed it for up to 12 steps, towards 0.12 eV/Å. Atoms tagged 0 stayed where the potentials put them, and those tagged 2 moved as one body. The undoped stacks' and crystalline oxides' values were calculated beforehand in the DFT code, with the same PAW files. A threshold shift is the vacuum step of a blank, which is the same stack with a layer of HfO₂, less this stack's.", "check_against_measurements": "This method missed its check: for six elements, differences between mean shifts were 0.32 V off, where 0.25 was allowed and predicting no change gives 0.44. That supports a large change's direction, and not its size. The other quantities are unchecked. Measured with Al alone, in other stacks: +40 mV for each 10¹⁴/cm² (Suarez-Segovia et al., IEEE Electron Device Letters), and +0.12 V for 0.56 nm of its oxide (Zheng et al., IEEE Transactions on Electron Devices, 2022).", "limits": "There is no silicon channel, gate metal or fixed charge, and the layer was put at the interface by hand. The potentials have no explicit long-range electrostatics. PET-MAD's energies favour large dipoles more than r²SCAN's do, so it probably exaggerates differences between layers. The slab's free faces can set its gap. The melt's height is fixed by an assumed volume for each oxide, which the added thickness mostly repeats.", "note": "This is one small glass. Its step scatters from glass to glass by 0.6 to 1.2 V, depending on the layer, so only the mean of many is a prediction. A state's shares are as the DFT code divides it among the atoms, and another division would give other shares.", "zero_of_the_shifts": "The blank only adds HfO₂ to HfO₂, which should shift nothing, yet its vacuum step lies 0.26 ± 0.05 V from that of the stack with no layer, for an unknown cause. So the zero of these shifts is unsure by about that much, and those from the blank were mostly more negative than the measured ones.", "threshold_shift_of_all_cells_V": {"mean": -0.264, "standard_error": 0.083, "cells": 128, "mean_from_the_stack_with_no_layer": 0.0}, "r2SCAN": {"vacuum_step_hafnia_less_silica_eV": -2.652, "slab_gap_eV": 3.64, "highest_filled_state_shares": {"Si": 0.03, "O": 0.95, "Hf": 0.01, "Mg": 0.0, "Al": 0.0}, "lowest_empty_state_shares": {"Si": 0.0, "O": 0.39, "Hf": 0.61, "Mg": 0.0, "Al": 0.0}, "threshold_shift_V": 0.811, "largest_force_left_eV_per_angstrom": 0.114, "dopants": {"Al": {"effective_coordination_number": 4.1, "oxygen_bond_angstrom": 1.782, "share_of_its_oxygens_on_Si": 0.44, "share_of_its_oxygens_on_Hf": 0.56}, "Mg": {"effective_coordination_number": 4.18, "oxygen_bond_angstrom": 2.018, "share_of_its_oxygens_on_Si": 0.19, "share_of_its_oxygens_on_Hf": 0.88}}, "Si_O_Si_bridges": 39, "oxygens_on_one_Si": 18, "O_O_bonds": 0}, "structure_from_the_learned_potentials": {"cell_angstrom": [10.5, 10.5, 28.0], "elements": "Si O O O O Si Si O O O Si O Si O O Si Si O Si Si O O O O O O O Si O O Si O O O O O O O Si O Si Si O O Si O Si O O O O Si O O O O Si O O O Si O O Si O O Si O O Si Si Si O O O O Hf O O Hf Hf O O O O O Hf O O O O O Hf O O O Hf O O O O O O Hf O O Hf Hf Hf O O O O O Hf O O Hf Hf Hf O O Hf O O Hf O O O O Hf Hf O O Hf O Hf O Hf Hf O Hf Hf O O O Mg O O Mg Al Mg O O Al O O Al Mg O O Al", "tags": "111110100100100011010101010011010011110010011010100100100001111001011011112111211211121112121122212211112122121221111112222221212122112222122222111111111111111111", "positions_angstrom": [[8.426, 4.108, 11.951], [5.228, 2.289, 14.175], [2.706, 8.479, 10.739], [7.868, 9.238, 12.282], [7.291, 5.214, 11.97], [1.683, 9.349, 5.755], [9.074, 7.085, 9.336], [3.358, 4.165, 8.35], [4.925, 0.256, 5.512], [8.372, 8.436, 9.82], [9.61, 0.079, 5.939], [5.833, 0.377, 7.979], [1.394, 5.873, 13.817], [0.012, 7.313, 8.631], [5.95, 8.423, 5.183], [5.747, 9.278, 8.249], [7.787, 1.968, 9.797], [0.492, 1.984, 12.707], [7.364, 8.308, 6.027], [4.853, 2.168, 10.756], [2.105, 6.207, 7.598], [10.202, 3.201, 15.297], [8.967, 1.576, 5.761], [2.738, 1.602, 14.091], [4.511, 8.769, 7.303], [5.246, 8.762, 9.714], [7.072, 8.589, 7.61], [4.584, 9.181, 5.709], [8.309, 0.511, 10.332], [2.054, 10.455, 12.173], [1.116, 0.447, 8.06], [4.248, 3.349, 11.713], [8.209, 4.13, 6.451], [3.106, 8.949, 5.031], [10.392, 9.299, 11.23], [1.165, 6.474, 12.32], [6.2, 2.364, 9.871], [5.388, 1.04, 11.831], [8.014, 2.541, 6.683], [8.266, 6.064, 8.351], [8.752, 9.544, 10.983], [0.682, 6.831, 7.226], [0.907, 7.991, 6.148], [6.776, 9.285, 16.261], [5.854, 1.024, 13.396], [1.533, 2.036, 8.045], [1.416, 0.871, 13.346], [8.243, 2.182, 8.255], [1.455, 5.181, 9.999], [2.145, 10.183, 7.066], [6.48, 2.259, 6.275], [1.5, 9.596, 10.925], [10.131, 0.107, 7.496], [10.202, 5.732, 6.57], [10.134, 4.472, 12.019], [7.892, 6.78, 5.858], [8.597, 5.654, 6.802], [3.987, 2.076, 7.085], [8.492, 9.428, 5.619], [9.556, 6.319, 10.662], [0.418, 5.64, 11.154], [3.796, 6.44, 9.596], [8.465, 3.14, 10.674], [5.31, 1.259, 6.716], [0.48, 10.253, 5.06], [3.649, 1.9, 9.677], [3.064, 2.584, 8.283], [1.382, 10.419, 9.538], [4.983, 7.168, 11.827], [2.675, 5.5, 8.918], [4.195, 7.738, 10.531], [6.629, 9.1, 17.815], [1.871, 5.766, 17.118], [7.141, 2.404, 18.717], [1.97, 9.305, 21.155], [9.458, 3.141, 17.952], [3.756, 0.465, 15.571], [2.653, 6.578, 14.477], [8.968, 9.305, 21.153], [7.122, 9.121, 14.179], [1.747, 6.736, 18.972], [3.72, 8.979, 22.967], [2.549, 8.186, 17.992], [5.288, 5.447, 17.141], [1.657, 3.291, 17.752], [1.966, 1.332, 20.953], [0.108, 4.342, 16.807], [2.249, 0.569, 17.126], [3.688, 5.689, 19.238], [5.469, 4.053, 21.153], [5.172, 5.018, 13.915], [8.97, 4.057, 21.157], [5.6, 6.588, 18.792], [5.098, 0.971, 16.904], [3.719, 1.286, 22.908], [0.218, 6.538, 22.918], [3.721, 10.418, 21.437], [7.101, 3.746, 15.97], [7.219, 6.537, 22.913], [1.97, 4.057, 21.152], [0.188, 5.372, 19.294], [7.061, 10.356, 18.872], [3.712, 0.307, 19.395], [5.419, 1.394, 18.756], [0.222, 3.727, 22.966], [5.203, 8.432, 18.268], [5.469, 7.833, 22.543], [0.218, 10.42, 21.438], [2.185, 7.757, 16.022], [7.218, 3.727, 22.969], [3.962, 2.854, 18.783], [0.218, 8.981, 22.966], [8.967, 1.333, 20.957], [0.502, 8.697, 16.395], [3.402, 4.346, 17.56], [6.995, 7.078, 14.097], [3.936, 3.753, 15.771], [8.919, 1.32, 18.492], [9.091, 6.69, 18.86], [8.968, 7.833, 22.544], [8.97, 6.584, 20.959], [3.72, 6.537, 22.915], [5.468, 2.581, 22.543], [5.467, 1.332, 20.957], [0.219, 1.287, 22.91], [2.196, 1.574, 18.792], [7.217, 8.978, 22.968], [7.391, 0.857, 13.918], [5.467, 6.58, 20.96], [9.073, 5.758, 17.045], [8.969, 2.582, 22.542], [1.968, 7.834, 22.547], [8.597, 3.361, 13.366], [7.27, 5.415, 19.283], [0.219, 5.172, 21.444], [5.47, 9.303, 21.151], [3.72, 5.171, 21.442], [7.22, 1.286, 22.914], [3.717, 3.508, 13.601], [7.22, 5.169, 21.441], [1.968, 6.584, 20.962], [1.969, 2.582, 22.539], [7.22, 10.42, 21.44], [3.719, 3.728, 22.967], [3.415, 9.091, 15.52], [0.669, 0.044, 14.478], [7.645, 4.069, 17.804], [5.195, 10.192, 14.076], [8.948, 8.737, 14.838], [1.045, 9.528, 18.06], [10.012, 9.892, 15.562], [8.146, 2.401, 14.981], [0.106, 5.946, 14.816], [7.526, 7.827, 18.381], [10.469, 3.388, 13.532], [0.104, 7.981, 19.018], [1.71, 4.254, 13.654], [5.611, 4.493, 15.565], [8.83, 6.789, 15.12], [0.301, 0.51, 19.186], [9.222, 0.524, 16.724], [6.078, 6.18, 12.833]]}, "structure_after_r2SCAN": {"cell_angstrom": [10.5, 10.5, 28.0], "elements": "Si O O O O Si Si O O O Si O Si O O Si Si O Si Si O O O O O O O Si O O Si O O O O O O O Si O Si Si O O Si O Si O O O O Si O O O O Si O O O Si O O Si O O Si O O Si Si Si O O O O Hf O O Hf Hf O O O O O Hf O O O O O Hf O O O Hf O O O O O O Hf O O Hf Hf Hf O O O O O Hf O O Hf Hf Hf O O Hf O O Hf O O O O Hf Hf O O Hf O Hf O Hf Hf O Hf Hf O O O Mg O O Mg Al Mg O O Al O O Al Mg O O Al", "tags": "111110100100100011010101010011010011110010011010100100100001111001011011112111211211121112121122212211112122121221111112222221212122112222122222111111111111111111", "positions_angstrom": [[8.462, 4.131, 11.879], [5.138, 2.097, 14.121], [2.706, 8.456, 10.714], [7.912, 9.205, 12.255], [7.316, 5.223, 11.897], [1.683, 9.349, 5.755], [9.065, 7.105, 9.315], [3.358, 4.165, 8.35], [4.925, 0.256, 5.512], [8.38, 8.473, 9.782], [9.61, 0.079, 5.939], [5.833, 0.377, 7.979], [1.435, 5.869, 13.764], [0.012, 7.313, 8.631], [5.95, 8.423, 5.183], [5.747, 9.278, 8.249], [7.816, 1.982, 9.786], [0.605, 2.073, 12.502], [7.364, 8.308, 6.027], [4.88, 2.156, 10.698], [2.105, 6.207, 7.598], [10.259, 3.135, 15.183], [8.967, 1.576, 5.761], [2.667, 1.599, 14.076], [4.511, 8.769, 7.303], [5.252, 8.76, 9.715], [7.072, 8.589, 7.61], [4.584, 9.181, 5.709], [8.324, 0.535, 10.357], [2.064, 10.413, 12.174], [1.116, 0.447, 8.06], [4.293, 3.32, 11.684], [8.209, 4.13, 6.451], [3.106, 8.949, 5.031], [10.405, 9.295, 11.211], [1.161, 6.521, 12.302], [6.239, 2.407, 9.862], [5.412, 0.992, 11.73], [8.014, 2.541, 6.683], [8.266, 6.064, 8.351], [8.78, 9.555, 10.95], [0.682, 6.831, 7.226], [0.907, 7.991, 6.148], [6.813, 9.386, 16.176], [5.9, 0.934, 13.274], [1.533, 2.036, 8.045], [1.378, 0.908, 13.247], [8.243, 2.182, 8.255], [1.455, 5.201, 9.998], [2.145, 10.183, 7.066], [6.48, 2.259, 6.275], [1.513, 9.58, 10.902], [10.131, 0.107, 7.496], [10.202, 5.732, 6.57], [10.148, 4.522, 11.984], [7.892, 6.78, 5.858], [8.597, 5.654, 6.802], [3.987, 2.076, 7.085], [8.492, 9.428, 5.619], [9.546, 6.374, 10.665], [0.418, 5.698, 11.126], [3.811, 6.426, 9.591], [8.535, 3.165, 10.612], [5.31, 1.259, 6.716], [0.48, 10.253, 5.06], [3.666, 1.881, 9.657], [3.064, 2.584, 8.283], [1.393, 10.425, 9.538], [4.991, 7.168, 11.804], [2.675, 5.5, 8.918], [4.198, 7.735, 10.504], [6.718, 9.17, 17.726], [1.954, 5.815, 17.014], [7.234, 2.457, 18.622], [2.054, 9.394, 21.03], [9.549, 3.128, 17.798], [3.898, 0.53, 15.435], [2.696, 6.584, 14.405], [9.052, 9.394, 21.028], [7.149, 9.042, 14.117], [1.806, 6.799, 18.841], [3.804, 9.068, 22.842], [2.636, 8.269, 17.931], [5.314, 5.58, 16.983], [1.746, 3.335, 17.607], [2.049, 1.421, 20.828], [0.194, 4.332, 16.635], [2.346, 0.622, 16.984], [3.773, 5.738, 19.129], [5.553, 4.142, 21.028], [5.195, 4.967, 13.798], [9.054, 4.146, 21.031], [5.669, 6.66, 18.67], [5.207, 1.058, 16.794], [3.802, 1.375, 22.782], [0.302, 6.627, 22.793], [3.804, 10.507, 21.312], [7.126, 3.792, 15.857], [7.303, 6.626, 22.788], [2.054, 4.146, 21.026], [0.255, 5.425, 19.19], [7.151, 10.405, 18.805], [3.802, 0.376, 19.274], [5.5, 1.471, 18.64], [0.306, 3.816, 22.841], [5.296, 8.513, 18.211], [5.552, 7.921, 22.418], [0.302, 10.509, 21.312], [2.4, 7.812, 15.941], [7.302, 3.816, 22.843], [4.042, 2.917, 18.665], [0.302, 9.069, 22.841], [9.05, 1.422, 20.831], [0.715, 8.74, 16.14], [3.472, 4.405, 17.455], [6.979, 7.005, 14.067], [4.027, 3.768, 15.689], [9.004, 1.337, 18.416], [9.155, 6.711, 18.722], [9.052, 7.922, 22.419], [9.054, 6.673, 20.834], [3.804, 6.626, 22.79], [5.552, 2.67, 22.418], [5.55, 1.421, 20.832], [0.302, 1.376, 22.784], [2.282, 1.613, 18.642], [7.301, 9.067, 22.842], [7.422, 0.857, 13.835], [5.55, 6.669, 20.834], [9.121, 5.718, 16.94], [9.053, 2.67, 22.417], [2.052, 7.923, 22.422], [8.63, 3.358, 13.28], [7.333, 5.469, 19.154], [0.303, 5.261, 21.319], [5.554, 9.392, 21.026], [3.804, 5.259, 21.317], [7.304, 1.374, 22.789], [3.731, 3.46, 13.545], [7.303, 5.258, 21.316], [2.052, 6.673, 20.837], [2.053, 2.67, 22.414], [7.304, 10.508, 21.315], [3.803, 3.816, 22.842], [3.622, 9.137, 15.454], [0.428, 0.171, 14.276], [7.758, 4.096, 17.675], [5.274, 10.077, 13.914], [8.955, 8.624, 14.848], [1.082, 9.596, 17.86], [10.029, 9.835, 15.443], [8.136, 2.412, 14.86], [0.133, 5.831, 14.752], [7.61, 7.87, 18.224], [10.509, 3.39, 13.423], [0.146, 8.024, 18.788], [1.772, 4.261, 13.573], [5.656, 4.591, 15.466], [8.848, 6.683, 15.034], [0.409, 0.554, 19.093], [9.349, 0.382, 16.749], [6.08, 6.151, 12.748]]}, "run_times": ["melt and quench of 2 cells with the learned potential PET-MAD, 64 runs (162 atoms): 2,383 to 5,736 s each on 4 vCPUs (AMD EPYC, Intel Xeon).", "r²SCAN relaxation, 128 runs (162 atoms): 90 to 1,083 s each on 16 vCPUs (AMD EPYC, Intel Xeon).", "HSE06 single point, 4 runs (162 atoms): 473 to 665 s each on 16 vCPUs (AMD EPYC, Intel Xeon)."]}